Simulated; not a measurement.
{"formula": "Cu2CoTe3", "space_group": "C2/m", "property": "relaxed structure and formation energy", "method": {"name": "r²SCAN", "program": "dft", "known_error": "On compounds other than oxides and halides in our tests, it missed measured formation enthalpies by 0.06 eV per atom and volumes by 1.6% on average. Its competing phases and elements may have used any of our builds. Put on one zero, their energies agreed within 0.13 meV per atom in nine of ten, but about one magnetic run in fifty ended in another state."}, "notes": ["A learned potential took the relaxation's first steps, and DFT finished it. No distortion of lower symmetry was looked for, except any that an order of spins or orbitals brings, so the crystal may be unstable against one.", "The values with spin–orbit coupling rest on a further run, with no atom moved. All the others leave it out.", "The hull is built from a list of measured and predicted phases of these elements, in the same method. Most of those were relaxed by a learned potential and then loosely by DFT, which in a few left the potential's cell as it was.", "In our tests the cohesive energies of 22 transition metals missed by 0.4 eV per atom on average, and a compound carries its elements' errors in proportion.", "The states at the Fermi level are averaged over about 0.1 eV.", "A label such as Cu1 counts that element's sites, in the structure's order.", "The formation energy is relative to fcc Cu, ferromagnetic fcc Co (lower in r²SCAN than its usual form) and trigonal Te.", "Our list of phases has no other structure of this formula, so none was compared."], "caution": "Some of these results are doubtful; see the notes after them.", "values": {"formation_energy_eV_per_atom": -0.035, "energy_above_hull_meV_per_atom": 99, "cohesive_energy_eV_per_atom": 3.26, "band_gap_eV": 0.0, "states_at_fermi_level_per_eV_per_atom": 0.38, "unenhanced_sommerfeld_coefficient_mJ_per_K2_per_mol_of_atoms": 0.89, "density_g_per_cm3": 7.15, "volume_Å3_per_atom": 22.02, "magnetic_order": "none", "kind_of_order_is_decided_in_this_method": false, "formation_energy_with_spin_orbit_eV_per_atom": -0.032, "band_gap_with_spin_orbit_eV": 0.0, "states_at_fermi_level_with_spin_orbit_per_eV_per_atom": 0.38, "dimensions_of_bonding": 3, "is_polar": false, "nearest_neighbours_Å": {"Cu–Cu": 2.45, "Cu–Te": 2.52, "Co–Te": 2.6}, "neighbours": {"Cu1": "1 Cu at 2.45 Å and 4 Te (2 at 2.52, 1 at 2.59 and 1 at 2.60 Å) [CuTe₄ tetrahedron, angles 97 to 124°]", "Cu2": "4 Te (1 at 2.53, 1 at 2.56 and 2 at 2.64 Å), 2 Cu at 2.58 Å and 1 Co at 2.63 Å [CuTe₄ tetrahedron, angles 97 to 121°]", "Co": "6 Te (2 at 2.60, 1 at 2.61 and 3 at 2.65 Å) and 1 Cu at 2.63 Å [CoTe₆ octahedron, angles 80 to 99°]", "Te1": "2 Cu at 2.59 and 2.60 Å and 2 Co at 2.60 Å", "Te2": "3 Cu (1 at 2.56 and 2 at 2.64 Å) and 3 Co (1 at 2.61 and 2 at 2.65 Å)", "Te3": "3 Cu (2 at 2.52 and 1 at 2.53 Å) and 1 Co at 2.65 Å"}, "shortest_distances_of_other_pairs_Å": {"Co–Co": 3.94}, "lowest_mixture_of_other_formulas": [{"formula": "CuCo2Te4", "space_group": "Fd-3m", "share_of_atoms": 0.583, "formation_energy_eV_per_atom": -0.17, "structure_is_by_analogy": true}, {"formula": "Cu7Te4", "space_group": "P-3m1", "share_of_atoms": 0.306, "formation_energy_eV_per_atom": -0.081, "structure_is_from": "OQMD"}, {"formula": "CuTe", "space_group": "C2/m", "share_of_atoms": 0.111, "formation_energy_eV_per_atom": -0.091, "structure_is_from": "our own calculations"}], "energy_above_that_mixture_meV_per_atom": 99}, "structure": {"cell": {"a": 19.873, "b": 3.936, "c": 6.791, "beta": 95.71}, "sites": [["Cu", "4i", 0.0293, 0, 0.1672], ["Cu", "4i", 0.2871, 0, 0.5689], ["Co", "4i", 0.3348, 0, 0.9442], ["Te", "4i", 0.1018, 0, 0.8693], ["Te", "4i", 0.245, 0, 0.1995], ["Te", "4i", 0.4142, 0, 0.6525]], "relaxed_in": "r²SCAN", "before_relaxation": {"source": "a calculated one from the Alexandria database", "space_group": "C2/m", "cell": {"a": 19.837, "b": 3.978, "c": 6.8, "beta": 95.25}, "sites": [["Cu", "4i", 0.0296, 0, 0.1695], ["Cu", "4i", 0.287, 0, 0.5691], ["Co", "4i", 0.3359, 0, 0.9416], ["Te", "4i", 0.103, 0, 0.869], ["Te", "4i", 0.2446, 0, 0.1962], ["Te", "4i", 0.4152, 0, 0.647]]}}, "notes_on_the_results": {"notes": ["Through its 4 Te, Cu1 shares edges with 1 Cu and 2 Co, and corners with 4 Cu (Cu–Te–Cu 103 to 120°) and 2 Co. Through its 4 Te, Cu2 shares a face with 1 Co, edges with 2 Cu, and corners with 4 Cu (Cu–Te–Cu 97 to 120°) and 7 Co. Through its 6 Te, Co shares a face with 1 Cu, edges with 2 Cu and 4 Co, and corners with 9 Cu.", "The CuTe in the mixture lies 12 meV per atom below a measured form, which is in space group Pmmn (COD 1526237).", "The magnetic order is undecided, since the lowest states are too close to rank with confidence. One of them has a net moment of 0.4 μB per formula unit, and the values are for another.", "This is the lowest state found from seven collinear starts. With the two compared states relaxed and with the full k-points, this state lies 1.0 meV per Co below parallel spins."]}, "run_times": {"relaxation_and_ground_state": ["The learned potential PET-OMat, first guess at the structure, which DFT may not use (12 atoms): 11 s on 4 vCPUs (AMD EPYC).", "r²SCAN single point (12 atoms, 36 k-points, spin-polarised): 21 s on 4 vCPUs (Intel Xeon).", "r²SCAN single point, 21 runs: from 9 s (12 atoms, 200 k-points, light settings) to 3.6 min (24 atoms, 210 k-points, spin-polarised) on 16 vCPUs, summing to 23 min.", "r²SCAN relaxation, 5 runs: from 10 s (12 atoms, 160 k-points, 6 steps) to 2.5 min (24 atoms, 75 k-points, spin-polarised, 7 steps) on 16 vCPUs, summing to 7.2 min.", "r²SCAN single point with band energies (12 atoms, 200 k-points, bands at 254 k-points): 30 s on 16 vCPUs (Intel Xeon).", "r²SCAN single point with density of states (12 atoms, 100 k-points, 800-point k-mesh for the density of states): 20 s on 16 vCPUs (Intel Xeon).", "r²SCAN+SOC single point with density of states (12 atoms, 100 k-points, 800-point k-mesh for the density of states): 38 s on 16 vCPUs (AMD EPYC).", "Together these used 8.5 vCPU-hours."]}}